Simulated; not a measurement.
{"property": "capture of carriers at a defect's level", "host": "wurtzite AlN", "formula": "AlN", "space_group": "P6_3mc", "defect": "Ca on a site of Al next to Hf on a site of Al", "symbol": "Ca_Al–Hf_Al", "level": "(0/-1)", "series": ["Capture at the levels of Ca_Al–Hf_Al in wurtzite AlN", "Capture at the (0/-1) level of Ca_Al in wurtzite AlN, alone and with a neighbouring defect", "Capture at the (0/-1) level of Hf_Al in wurtzite AlN, alone and with a neighbouring defect"], "method": "Every value is calculated by DFT, and not measured, in our plane-wave PAW DFT code. Each is under its method's name: the screened hybrid HSE06; DD-r²SCAN, which is r²SCAN with a share of 1/ε∞ = 0.236 of unscreened exact exchange; the middle-range hybrid HISS; or plain r²SCAN, whose gap is too narrow. The cell has 160 sites, on r²SCAN's lattice, with one mean-value k-point and smooth cutoffs centred on 480 eV (HSE06 and HISS) and 510 eV (DD-r²SCAN and r²SCAN). Each charge's start came from a search of many sites, shapes and spins in r²SCAN and HSE06, on an earlier build. HSE06 relaxed those starts. To find two states that a downhill path joins, one charge's structure is then given the other charge and relaxed. Each method relaxed both states at those spins, and followed each along the line through the minima, with closed shells kept unpolarised. Lower electronic states were searched for at both minima's structures, and not at the other points. The points take a looser SCF tolerance than the default, which moved a test's energy by under 0.2 meV. Where the carrier leaves its orbital on the defect, the difference of the two curves is extended as a straight line. Levels have Kumagai and Oba's correction (Phys. Rev. B 89, 195205), and count from that method's own band edges. The ions beyond the cell are added, as a second vibration that a point charge displaces, to the relaxation energies, Huang–Rhys factors, light, barriers and cross-sections. Cross-sections follow Alkauskas, Yan and Van de Walle (Phys. Rev. B 90, 075202), on each method's anharmonic curves. All take HSE06's electron–phonon coupling with the bands within 26 meV of the edge, uncorrected for the cell's charge, and a point charge's Sommerfeld factor at HSE06's harmonic mean mass. That analysis is by our own code. There is no spin–orbit coupling, dispersion term, vibrational entropy or narrowing of the gap by vibrations.", "lab_check": {"result": "This kind missed most of the marks that were set before it was compared with measurements. Only its levels passed. The figures are HSE06's, mostly for Si, Ge and GaN, and no gate oxide or silicon nitride was checked.", "levels": "Passed in HSE06 and DD-r²SCAN, and missed in the other two. 55 of 57 were found, and missed by 0.13 eV on average (10% of the gap), and by up to 0.67. DD-r²SCAN's missed by 0.13, HISS's by 0.18 and r²SCAN's by 0.28. Differences within a host missed by 0.14 eV, which is 90% of their mean size, though those over 0.2 eV had the right sign in 93% of pairs. The only three in oxides (Ga₂O₃ and ZnO) were all about 0.4 eV too shallow (34 to 71% of their depth). HSE06's gaps of GaN and AlN are 8% too narrow, and the other hybrids' 5 to 16% too wide. Oxides' gaps may be further off.", "relaxation_energies": "Missed. 20 were too large by 0.17 eV on average (53% of the measured mean), as an offset and not a factor, and the other hybrids' were larger still. In GaN about 0.07 eV of that comes from how the measured ones are defined. Changes within a host were good to 28%, and those over 0.1 eV had the right sign in 96% of pairs. Ten phonon energies were 37% too low, largely as they leave out the ions beyond the cell.", "light": "Missed. All 16 energies were too low, by 0.45 eV on average (17%; DD-r²SCAN's missed by 12% and HISS's by 11%) and by up to 1.3 in ZnO, though changes over 0.2 eV within a host all had the right sign. Ten widths in GaN were within 11% on average, but their order was unreliable.", "cross_sections": "Missed badly. 30 of 44 got a value. The 16 that release under three times their relaxation energy were off by a median factor of 10, and by up to 10⁵. The other 14 were off by a median factor of about 6,000, and by up to 10¹⁰ or more, nearly all too low, as were all 7 at attractive centres.", "barriers": "Missed. The cross-sections' own had a value for only 11, which missed by 0.02 eV on average, or as much as their size. Of the 16 classical barriers on the curves, 8 were under 0.1 eV, and the rest were 0.12 to 2.3 eV. So a high barrier or a small cross-section here doesn't show that the real capture is slow."}, "known_error": "A random sample, of 69 levels of 25 defects, was repeated in HSE06 in a cell about twice as large, at one k-point. In gaps over 2 eV the levels moved by 0.3% of the gap on average, the relaxation energies by 1.5% of their mean and the barriers by 5% of theirs. In narrower gaps those were 1.3%, 7% and 27%, the last mostly in a few cases. Cross-sections typically moved under twofold, but at worst by over 10⁵ (in Ge). By the later, fuller set of those repeats, about one in nine distances between the minima, and one in seven Huang–Rhys factors, moved by 10% or more. Searching 26 crossings in all coordinates changed their barriers by about 20% of their mean, and lowered 5 by over 0.1 eV. In a small cell, VASP's HSE06 repeated 172 sums of the two relaxation energies to 0.3% of their mean in the wider gaps, and to 0.5% in the narrower. In one more it ended in another electronic state, and was 55% higher. A barrier that rests on an extended curve is rough. Searching 61 defects again, with three times the random moves, found a lower state at 7 of their 183 stable charges (4%).", "definitions": "Q is the mass-weighted distance along the straight line from the higher charge's minimum (x = 0) to the lower's (x = 1). A charge's relaxation energy is its energy at the other's structure above its own minimum. Its phonon energy is from the cell's curvature along Q about that minimum, and its Huang–Rhys factor counts the phonons in its relaxation. A barrier on the curves is the least classical energy at which the two states meet, with the carrier at its band's edge. Tunnelling or a crossing off the line can make a real activation energy far lower, and a repulsive centre's field adds to it. Marcus's is (released − λ)²/4λ, for the mean relaxation energy λ, where the two are within twofold. A capture is inverted if it releases more than the final charge's relaxation energy. Light's energies are vertical ones, between the level and that band's edge. They're given where they lie in the gap and both charges keep the carrier on the defect, and don't show that it glows. A width is at half height, for a Gaussian. It takes one vibration along the line for all those in the cell, and so is narrower than they would give wherever soft and stiff ones both take part. A cross-section is for direct capture by many phonons alone, into one final structure, and is the coefficient over √(3kT/m), with the density-of-states mass. It leaves out capture through excited or hydrogen-like states, other vibrations, Auger capture and light, so a real one can be far larger. The carrier is taken to be in its band, though many oxides trap holes by themselves. A host's atom between the sites, with an empty site beside it, has sometimes just swung aside by about 1 Å, with its bonds whole. A small v is a vacancy.", "notes_with_values_in_HSE06_unless_they_name_another_method": ["Some of these results are doubtful; see the notes after them."], "band_gap_eV": {"HSE06": 5.59, "DD-r²SCAN": 6.65, "HISS": 6.62, "r²SCAN": 4.91}, "level_above_valence_band_eV": {"HSE06": 5.33, "DD-r²SCAN": 5.83, "HISS": 5.87, "r²SCAN": 4.73}, "distance_between_the_minima_u½Å": {"HSE06": 2.22, "DD-r²SCAN": 2.28, "HISS": 2.26, "r²SCAN": 2.23}, "longest_move_of_an_atom_Å": {"HSE06": 0.13, "DD-r²SCAN": 0.13, "HISS": 0.13, "r²SCAN": 0.13}, "part_of_each_relaxation_energy_from_ions_beyond_the_cell_eV": 0.2, "states": [{"charge": 0, "net_spin_μB": 0, "structure_in_HSE06": "One Ca lies on a 4-fold site of Al, with 4 N at 2.19 to 2.22 Å. One Hf lies on a 4-fold site of Al, with 5 N at 1.98 to 2.83 Å. Those two atoms are 3.24 Å apart.", "relaxation_energy_eV": {"HSE06": 1.07, "DD-r²SCAN": 1.16, "HISS": 1.17, "r²SCAN": 1.08}, "phonon_energy_meV": {"HSE06": 39, "DD-r²SCAN": 39, "HISS": 40, "r²SCAN": 39}, "Huang_Rhys_factor": {"HSE06": 24.0, "DD-r²SCAN": 26.0, "HISS": 26.0, "r²SCAN": 25.0}}, {"charge": -1, "net_spin_μB": 1, "structure_in_HSE06": "One Ca lies on a 4-fold site of Al, with 4 N at 2.19 to 2.24 Å. One Hf lies on a 4-fold site of Al, with 5 N at 2.02 to 2.89 Å. Those two atoms are 3.11 Å apart.", "relaxation_energy_eV": {"HSE06": 0.8, "DD-r²SCAN": 0.93, "HISS": 0.9, "r²SCAN": 0.82}, "phonon_energy_meV": {"HSE06": 38, "DD-r²SCAN": 39, "HISS": 39, "r²SCAN": 37}, "Huang_Rhys_factor": {"HSE06": 18.0, "DD-r²SCAN": 21.0, "HISS": 20.0, "r²SCAN": 18.0}}], "electron_capture": {"reaction": "Ca_Al–Hf_Al(0) + e⁻ → Ca_Al–Hf_Al(-1)", "centre": "neutral", "energy_released_eV": {"HSE06": 0.26, "DD-r²SCAN": 0.82, "HISS": 0.75, "r²SCAN": 0.18}, "barrier_rests_on_an_extended_curve_in": "DD-r²SCAN and HISS", "barrier_on_the_curves_eV": {"DD-r²SCAN": 0.01, "HISS": 0.02}, "Marcus's_barrier_eV": {"HSE06": 0.12, "DD-r²SCAN": 0.01, "HISS": 0.02, "r²SCAN": 0.16}, "absorbed_light_that_frees_the_carrier_eV": {"HSE06": 1.34, "DD-r²SCAN": 1.98, "HISS": 1.91, "r²SCAN": 1.26}, "direct_multiphonon_cross_section_at_300_K_cm²": {"HSE06": 2.2e-16, "DD-r²SCAN": 1.8e-14, "HISS": 1.3e-14, "r²SCAN": 4.3e-17}, "its_range_among_the_hybrids_in_decades": 1.9, "in_HSE06": {"coupling_eV_per_u½Å": 0.066, "coupling_taken_at": "Ca_Al–Hf_Al(-1)", "Sommerfeld_factor_at_300_K": 1.0, "coefficient_at_300_K_cm³_per_s": 4.6e-09, "cross_section_cm²": {"150 K": 5.5e-17, "450 K": 4.6e-16}, "its_activation_energy_near_300_K_eV": 0.05}}, "hole_capture": {"reaction": "Ca_Al–Hf_Al(-1) + h⁺ → Ca_Al–Hf_Al(0)", "centre": "attractive", "energy_released_eV": {"HSE06": 5.33, "DD-r²SCAN": 5.83, "HISS": 5.87, "r²SCAN": 4.73}, "barrier_on_the_curves_eV": {"HSE06": "over 2.5", "DD-r²SCAN": "over 2.5", "HISS": "over 2.5", "r²SCAN": "over 2.5"}, "Marcus's_barrier_eV": {"HSE06": "over 2.5", "DD-r²SCAN": "over 2.5", "HISS": "over 2.5", "r²SCAN": "over 2.5"}, "emitted_light_eV": {"HSE06": 4.26, "DD-r²SCAN": 4.66, "HISS": 4.7, "r²SCAN": 3.65}, "its_width_at_0_K_eV": {"HSE06": 0.56, "DD-r²SCAN": 0.58, "HISS": 0.58, "r²SCAN": 0.56}, "doubts_on_the_cross_section": "In HSE06 the capture releases over three times its relaxation energy, where one vibration gives far too little, and other routes usually take over. An attractive centre often captures much faster through its hydrogen-like states.", "direct_multiphonon_cross_section_at_300_K_cm²": {"HSE06": "under 1e-24", "DD-r²SCAN": "under 1e-24", "HISS": "under 1e-24", "r²SCAN": "under 1e-24"}, "in_HSE06": {"coupling_eV_per_u½Å": 0.0052, "coupling_taken_at": "Ca_Al–Hf_Al(-1)", "Sommerfeld_factor_at_300_K": 16.0}}, "agreement_between_methods": {"the_level_lies": {"in the gap's upper half": "HSE06, DD-r²SCAN, HISS and r²SCAN"}, "the_lower_barrier_on_the_curves_is": {"the electron's": "HSE06, DD-r²SCAN, HISS and r²SCAN"}, "the_electron's_capture_is": {"not inverted": "HSE06, DD-r²SCAN, HISS and r²SCAN"}, "the_hole's_capture_is": {"inverted": "HSE06, DD-r²SCAN, HISS and r²SCAN"}, "range_of_λ_among_the_hybrids_as_percent_of_its_mean": 11}, "atoms_in_HSE06": {"orbital_that_takes_the_carrier": "By Löwdin's projections at x = 0.5 and one k-point, which can make like atoms differ, it has 40% on Hf1 (mostly d), 9% on Al3 (mostly p), 8% on Al2 (mostly p) and 5% on N3 (mostly p), and 5% on the half of the atoms that is furthest from the defect.", "bonds_and_near_distances_that_change_most_Å_from_0_to_-1": ["N3–Hf1 2.027 → 2.126", "Al2–N9 1.867 → 1.928", "N10–Al3 1.865 → 1.920", "N8–Hf1 2.834 → 2.886", "Al1–N4 1.929 → 1.878", "N1–Al4 1.855 → 1.812"], "columns": "atom | place at x = 0, in Å from the defect's middle | move to x = 1, in Å | moments at x = 0 and 1, in μB | Bader charges likewise", "nearest_atoms": ["Ca1 | -0.81 -0.47 1.32 | 0.06 -0.01 -0.06 | 0.00 0.06 | 1.43 1.41", "Hf1 | 0.81 0.47 -1.32 | 0.01 -0.12 0.03 | 0.00 0.33 | 2.36 2.01", "N1 | 1.02 0.59 0.64 | 0.05 0.07 0.04 | 0.00 0.04 | -2.14 -2.19", "N2 | 2.48 -0.54 -1.84 | 0.05 0.01 -0.04 | 0.00 0.02 | -2.28 -2.33", "N3 | 0.77 2.43 -1.84 | -0.01 -0.02 0.03 | 0.00 0.03 | -2.28 -2.34", "N4 | -0.92 -0.53 -1.76 | -0.07 0.03 -0.07 | 0.00 0.05 | -2.29 -2.37", "N5 | -2.58 0.59 0.62 | 0.02 0.00 0.00 | 0.00 0.00 | -2.39 -2.40", "N6 | -0.78 -2.55 0.62 | -0.02 -0.04 0.03 | 0.00 0.03 | -2.39 -2.41", "N7 | -0.78 -0.45 3.54 | 0.00 0.01 -0.03 | 0.00 0.00 | -2.40 -2.41", "N8 | 0.77 0.45 -4.16 | 0.00 0.00 -0.02 | 0.00 0.00 | -2.47 -2.48", "Al1 | -0.84 -0.48 -3.69 | -0.02 0.01 -0.02 | 0.00 0.01 | 2.48 2.48", "Al2 | -0.82 -2.36 -1.20 | 0.07 0.07 0.03 | 0.00 0.10 | 2.48 2.46", "Al3 | 2.36 -2.31 -1.18 | -0.08 0.05 0.04 | 0.00 0.09 | 2.48 2.45", "Al4 | 0.81 2.31 1.32 | 0.01 0.03 0.01 | 0.00 0.01 | 2.48 2.48", "N9 | -2.38 -3.19 -1.80 | 0.03 0.03 0.01 | 0.00 0.00 | -2.48 -2.48", "N10 | 3.90 -3.17 -1.77 | -0.03 0.02 0.02 | 0.00 0.00 | -2.48 -2.48"]}, "curves_in_HSE06": {"columns": "x | Q in u½Å | the cell's energy in eV above its own minimum, of Ca_Al–Hf_Al(0) | of Ca_Al–Hf_Al(-1). Brackets mark a point that the curve leaves out, as one charge's electrons are changing their state there or before it, and a dash one that wasn't obtained.", "points": ["-1.70 | -3.77 | 2.602 | –", "-1.25 | -2.78 | 1.402 | –", "-0.82 | -1.82 | 0.602 | (1.377)", "-0.40 | -0.88 | 0.141 | (0.855)", "0.00 | 0.00 | 0.000 | (0.597)", "0.25 | 0.55 | 0.055 | 0.401", "0.50 | 1.11 | 0.219 | 0.191", "0.75 | 1.66 | 0.493 | 0.050", "1.00 | 2.22 | 0.873 | 0.000", "1.42 | 3.15 | 1.756 | 0.153", "1.83 | 4.05 | 2.894 | 0.610", "2.25 | 4.97 | 4.341 | 1.407", "2.68 | 5.93 | 6.146 | 2.605"]}, "host_crystal": {"primitive_cell_Å": ["3.1071 0.0000 0.0000", "-1.5536 2.6908 0.0000", "0.0000 0.0000 4.9789"], "supercell_matrix": [[-4, 0, 0], [1, -2, 2], [2, 5, 0]], "nearest_image_Å": 12.4, "means_over_directions_in_r²SCAN": {"optical_permittivity": 4.24, "static_permittivity": 8.23, "mean_longitudinal_optical_phonon_meV": 113}, "masses_of_one_band_and_valley_in_HSE06": {"electron": {"density_of_states": 0.3, "harmonic_mean": 0.3}, "hole": {"density_of_states": 1.6, "harmonic_mean": 0.64}}}, "notes_on_the_results": {"notes_with_values_in_HSE06_unless_they_name_another_method": ["In HSE06, DD-r²SCAN, HISS and r²SCAN the carrier changes its orbital on the defect between the minima. The curves keep to one orbital, so barriers beyond that change are less sure."]}, "run_times": ["HSE06 relaxation and search for lower electronic states in our DFT code, 3 runs (160 atoms): 18 to 24 s each on one H100.", "HSE06 in our DFT code: both charges' relaxations, the points of both curves, and the searches for lower electronic states (160 atoms): 135 s on one H100.", "HSE06 relaxation of the perfect supercell, and band edges in the primitive cell, in our DFT code (160 atoms): 16 s on one H200.", "HSE06 electron–phonon couplings with the band edges in our DFT code (160 atoms): 103 s on one H100.", "DD-r²SCAN in our DFT code: both charges' relaxations, the points of both curves, and the searches for lower electronic states (160 atoms): 172 s on one H100.", "DD-r²SCAN relaxation of the perfect supercell, and band edges in the primitive cell, in our DFT code (160 atoms): 17 s on one H200.", "HISS in our DFT code: both charges' relaxations, the points of both curves, and the searches for lower electronic states (160 atoms): 205 s on one H100.", "HISS relaxation of the perfect supercell, and band edges in the primitive cell, in our DFT code (160 atoms): 34 s on one H200.", "r²SCAN in our DFT code: both charges' relaxations, the points of both curves, and the searches for lower electronic states (160 atoms): 570 s on 32 vCPUs (AMD EPYC 9755).", "r²SCAN relaxation of the perfect supercell, and band edges in the primitive cell, in our DFT code (160 atoms): 12 s on one H200."]}